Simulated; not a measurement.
{"formula": "AgAsSe2", "space_group": "R-3m", "property": "an insulator's band gap by Slater's half-occupation idea, a semilocal stand-in for GW", "method": {"name": "the DFT-1/2 method, starting from the crystal as relaxed in r²SCAN", "program": "VASP 6.6.1; Quantum ESPRESSO 7.5 for the free atoms' tabulated potentials", "run_in": "PBEsol-1/2", "in_general": "Ferreira, Marques and Teles's method (2008) adds to PBEsol the change in an atom's potential on losing half an electron, cut off to give the widest gap. It is self-consistent, without spin–orbit coupling. Against Tran and Blaha's measured gaps (2017), ours average 0.3 eV too wide for 32 semiconductors (at worst 1.0), and too narrow for five wide-gap oxides (0.5), seven wide-gap halides (1.0), and copper(I) oxide and halides (0.9). Quantum ESPRESSO's atomic code gives that change in the potential, and VASP the levels. Our own scripts trim the change, add it to the PAW data, choose the shells and radii, and find the band edges.", "caveats": ["Its base functional and its rule for d shells were kept here partly because the alternatives overshot measured gaps further, and this crystal may have been among those compared."]}, "values": {"band_gap_in_PBEsol-1/2_in_eV": 0.95, "excess_of_the_least_direct_gap_over_the_band_gap_in_PBEsol-1/2_in_eV": 0.74}, "structure": {"cell": {"a": 3.892, "c": 19.619}, "sites": [["Ag", "3a", 0, 0, 0], ["As", "3b", 0, 0, 0.5], ["Se", "6c", 0, 0, 0.2454]], "relaxed_in": "r²SCAN", "starting_structure": "a measured one from the Crystallography Open Database"}, "notes_on_the_results": {"notes": ["Band gap in PBEsol-1/2, by VASP, on the structure that r²SCAN gave: 0.95 eV, indirect, from a point near k = (0.23, 0.23, 0) to the zone-boundary point k = (0, 0, 1.5). The least direct gap is 1.69 eV, at a point near k = (0, 0.19, 0.1). Here k is in the reciprocal axes of the conventional cell.", "In plain PBEsol, the valence top's projection on the atoms' orbitals is 62% Se p, 24% Ag d and 13% As s. Ag 4d held at least a quarter of the top at a later stage, once another shell had been corrected. Half an electron was taken from each of Se 4p and Ag 4d.", "The radii were scanned on a coarser k-mesh, where plain PBEsol gives no gap, and its bands overlap by at least 0.14 eV. Each shell was scanned with the other kept shells corrected. With Se 4p's potential cut off at 1.57, 1.84 and 2.15 Å, the gap is 0.89, 1.02 and 0.87 eV, against 0.10 without it, so 1.83 Å was taken, at the peak of a curve through those. With Ag 4d's potential cut off at 0.98, 1.15 and 1.34 Å, the gap is 0.98, 1.02 and 0.97 eV, against 0.65 without it, so 1.14 Å was taken, at the peak of a curve through those.", "With the correction, the projection is 64% Se p, 22% Ag d and 14% As s at the valence top, and 71% As p and 24% Se s at the conduction bottom.", "Band gap in r²SCAN itself, by our DFT code in the ground state: 0.11 eV, indirect, from a point near k = (0.21, 0.21, 0) to a point near k = (0, 0.18, 0.35)."]}, "run_times": {"this_calculation": ["VASP, PBEsol-1/2 ground state and band-edge search, with the coarser runs that choose the correction (4 atoms, 256 k-points): 2.3 min on 16 vCPUs (AMD EPYC)."]}}